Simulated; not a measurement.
{"formula": "Yb2CuOsO6", "space_group": "C2/m", "property": "relaxed structure and formation energy", "method": {"name": "r²SCAN+U (U = 3 eV on Cu)", "program": "our DFT code", "known_error": "On oxides, oxysalts and halides of mono- and divalent Cu in our tests, each left out of the fit of its elements' energies, it missed measured formation enthalpies by 0.02 eV per atom on average."}, "notes": ["A learned potential took the relaxation's first steps, and DFT finished it. No distortion of lower symmetry was looked for, except any that an order of spins or orbitals brings, so the crystal may be unstable against one.", "The values with spin–orbit coupling rest on a further run, with no atom moved and the spins started along c. All the others leave it out. In our tests on six compounds, our DFT code and VASP differed by 0.01 eV per atom on average in the coupling's effect on the formation energy.", "The hull is built from a list of measured and predicted phases of these elements, in the same method. Most of those were relaxed by a learned potential and then loosely by DFT, which in a few left the potential's cell as it was.", "The energies of the metals with a U, and of O₂, F₂ and Cl₂, each have a shift that is fitted to measured formation enthalpies.", "A label such as O1 counts that element's sites, in the structure's order.", "The formation energy is relative to fcc Yb, Cu's fitted energy, hcp Os and O₂'s fitted energy.", "r²SCAN binds trivalent Yb too weakly, by about 0.6 eV for each Yb atom beyond its usual error, and divalent YbCl₂ by 0.4, in our tests against measurement. It also puts Yb's filled 4f levels too high, which narrows the gap of a compound of divalent Yb or closes it.", "The magnetic orders were compared without spin–orbit coupling, which is strong on Os, and can change which is lowest.", "r²SCAN+U can choose the wrong magnetic order, or give one to a crystal that really has none."], "caution": "Some of these results are doubtful; see the notes after them.", "structure": {"cell": {"a": 9.876, "b": 5.303, "c": 5.262, "beta": 120.02}, "sites": [["Yb", "4i", 0.2458, 0, 0.7141], ["Cu", "2a", 0, 0, 0], ["Os", "2d", 0, 0.5, 0.5], ["O", "4i", 0.2885, 0, 0.1644], ["O", "8j", 0.0755, 0.2485, 0.324]], "relaxed_in": "r²SCAN+U (U = 3 eV on Cu)", "before_relaxation": {"source": "a calculated one from the Alexandria database", "space_group": "C2/m", "cell": {"a": 9.648, "b": 5.311, "c": 5.344, "beta": 121.05}, "sites": [["Yb", "4i", 0.2455, 0, 0.7178], ["Cu", "2a", 0, 0, 0], ["Os", "2d", 0, 0.5, 0.5], ["O", "4i", 0.2843, 0, 0.1694], ["O", "8j", 0.0676, 0.2489, 0.3221]]}}, "values": {"formation_energy_eV_per_atom": -2.237, "energy_above_hull_meV_per_atom": 84, "band_gap_eV": 0.0, "states_at_fermi_level_per_eV_per_atom": 1.17, "unenhanced_sommerfeld_coefficient_mJ_per_K2_per_mol_of_atoms": 2.76, "density_g_per_cm3": 9.69, "volume_Å3_per_atom": 11.93, "magnetic_order": "antiferromagnetic", "kind_of_order_is_decided_in_this_method": true, "net_moment_μB_per_formula_unit": 0.0, "formation_energy_with_spin_orbit_eV_per_atom": -2.255, "band_gap_with_spin_orbit_eV": 0.0, "states_at_fermi_level_with_spin_orbit_per_eV_per_atom": 1.17, "dimensions_of_bonding": 3, "is_polar": false, "nearest_neighbours_Å": {"Os–O": 1.95, "Cu–O": 1.98, "Yb–O": 2.19}, "neighbours": {"Yb": "7 O (5 at 2.19 to 2.31 and 2 at 2.79 Å) [1 more O at 3.12 Å]", "Cu": "6 O (4 at 1.98 and 2 at 2.53 Å) [CuO₆ octahedron, uneven bonds, angles 80 to 100°]", "Os": "6 O (2 at 1.95 and 4 at 1.97 Å) [OsO₆ octahedron, angles 85 to 95°]", "O1": "1 Os at 1.95 Å, 3 Yb (1 at 2.19 and 2 at 2.79 Å) and 1 Cu at 2.53 Å", "O2": "1 Os at 1.97 Å, 1 Cu at 1.98 Å (Os–O–Cu 142°) and 2 Yb at 2.30 and 2.31 Å"}, "shortest_distances_of_other_pairs_Å": {"Yb–Os": 3.23, "Yb–Cu": 3.3, "Yb–Yb": 3.51, "Cu–Os": 3.74}, "lowest_mixture_of_other_formulas": [{"formula": "Yb3OsO7", "space_group": "Cmcm", "share_of_atoms": 0.55, "formation_energy_eV_per_atom": -2.851, "structure_is_by_analogy": true}, {"formula": "Yb2Os2O7", "space_group": "Fd-3m", "share_of_atoms": 0.275, "formation_energy_eV_per_atom": -2.287, "structure_is_by_analogy": true}, {"formula": "CuO", "space_group": "C2/c", "share_of_atoms": 0.1, "formation_energy_eV_per_atom": -0.813, "structure_is_from": "the Materials Project"}, {"formula": "Cu2O", "space_group": "Pn-3m", "share_of_atoms": 0.075, "formation_energy_eV_per_atom": -0.575, "structure_is_from": "the Materials Project"}], "energy_above_that_mixture_meV_per_atom": 84}, "notes_on_the_results": {"notes": ["The states at the Fermi level are averaged over about 0.1 eV. Its bands overlap so little that this average may be what gives it most of them, so they and the Sommerfeld coefficient are only rough.", "Through its 7 O, Yb shares edges with 4 Yb, 3 Cu and 3 Os, and corners with 2 Yb, 1 Cu and 1 Os. Through its 6 O, Cu shares edges with 6 Yb, and corners with 2 Yb and 6 Os. Through its 6 O, Os shares edges with 6 Yb, and corners with 2 Yb and 6 Cu.", "Another structure of this formula, one built by analogy with a form of Sr₂CuOsO₆, in space group I4/m, lies 99 meV per atom above the crystal.", "Occupations of the d shells' natural orbitals, out of 1 for each spin, with U = 3 eV on Cu: Cu, majority 1.00 × 2, 0.99, 0.98 × 2 and minority 1.00 × 2, 0.99, 0.98, 0.46.", "The electrons with a U may settle in several states, and this is the lowest that a search found in this cell.", "Any gap is under 0.05 eV, as the valence and conduction bands touch or nearly do.", "The crystal comes out as a metal with its U, which suits insulators: a U favours moments, and an order of charges or orbitals that would open a gap can be missed."]}, "run_times": {"relaxation_and_ground_state": ["The learned potential PET-MAD, first guess at the structure, which DFT may not use (10 atoms): 18 s on 4 vCPUs (AMD EPYC).", "Our DFT code, r²SCAN+U single point, 11 runs: from 36 s (10 atoms, 240 k-points, light settings) to 17 min (10 atoms, 240 k-points, spin-polarised, light settings) on 4 vCPUs (Intel Xeon), summing to 52 min.", "Our DFT code, r²SCAN+U single point, 15 runs (spin-polarised): from 51 s (20 atoms, 120 k-points, light settings) to 46 min (20 atoms, 432 k-points) on 16 vCPUs (Intel Xeon), summing to 2.6 h.", "Our DFT code, r²SCAN+U single point, 9 runs (20 atoms, spin-polarised): from 15 min (392 k-points) to 93 min (432 k-points) on 32 vCPUs, summing to 6.0 h.", "Our DFT code, r²SCAN+U search for the lowest filling of the orbitals, 2 runs (spin-polarised, light settings): 30 s (10 atoms, 3×3×3 k-mesh) and 67 s (20 atoms, 12 k-points) on 4 vCPUs (Intel Xeon).", "Our DFT code, r²SCAN+U relaxation, 5 runs (spin-polarised): from 4.6 min (20 atoms, 150 k-points, 6 steps) to 24 min (20 atoms, 150 k-points, 8 steps) on 16 vCPUs (Intel Xeon), summing to 65 min.", "Our DFT code, r²SCAN+U relaxation, 9 runs (spin-polarised): from 8.5 min (10 atoms, 720 k-points, 2 steps) to 3.6 h (20 atoms, 432 k-points, 11 steps) on 32 vCPUs (Intel Xeon), summing to 11 h.", "Our DFT code, r²SCAN+U single point, with its SCF unconverged, 4 runs (20 atoms, spin-polarised): from 18 min (432 k-points) to 23 min (120 k-points, light settings) on 16 vCPUs (Intel Xeon), summing to 82 min.", "Our DFT code, r²SCAN+U relaxation, with its SCF unconverged, 7 runs (spin-polarised): from 3.7 min (10 atoms, 300 k-points) to 19 min (20 atoms, 432 k-points) on 16 vCPUs (Intel Xeon), summing to 65 min.", "Our DFT code, r²SCAN+U single point with band energies, 2 runs (20 atoms, 432 k-points, bands at 291 k-points, spin-polarised): 16 to 38 min each on 16 vCPUs (Intel Xeon).", "Our DFT code, r²SCAN+U single point with density of states (20 atoms, 90 k-points, 720-point k-mesh for the density of states, spin-polarised): 91 s on 16 vCPUs (Intel Xeon).", "Our DFT code, r²SCAN+U+SOC single point with density of states (20 atoms, 90 k-points, 720-point k-mesh for the density of states): 18 min on 16 vCPUs (Intel Xeon).", "Together these used 665 vCPU-hours."]}}